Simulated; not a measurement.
{"formula": "K2TlRuCl6", "space_group": "P-1", "property": "Mössbauer parameters", "of": {"nucleus": "99Ru"}, "method": {"name": "r²SCAN+rVV10", "program": "dft", "known_error": "In our tests its isomer shifts missed 11 measured ones by 0.06 mm/s on average, of a range of 1.9."}, "notes": ["The parameters are for atoms at rest. Velocities are for the γ ray of 89.4 keV. The coupling is eQVzz, for the excited level's tabulated quadrupole moment Q of +231 mb (Stone, IAEA, INDC(NDS)-0833, 2021).", "The hyperfine field rests on the calculated magnetic order, leaves out its orbital and dipolar parts, which can be as large, and isn't given as a value. In our tests on two oxides, with parallel spins, it was 0.9 and 2.9 times the measured one.", "The isomer shift is against Ru metal, from the density at the nucleus by a straight line that is fitted to the measured shifts of 11 sites. Four of those are complex ions, which we calculated in salts of our own choice. We haven't compared this nucleus's calculated couplings with measured ones.", "Spin–orbit coupling is left out, which can move the gradients at and beside Tl. In our tests it moved some heavy elements' by next to nothing, and Bi's in Bi₂Se₃ by over half.", "The gradients are those of the magnetic state, whose order, uneven filling of the orbitals or slight distortion can give a site a gradient or an asymmetry that the structure's symmetry forbids.", "The gradient at Ru depends on how its open d shell is filled, which spin–orbit coupling, left out here, can change. In our tests on four salts of Fe with nearly degenerate d orbitals, the splittings were mostly 1.6 to 3 times too large.", "The remaining notes are on the crystal's structure and ground state.", "Without a U, the gap in r²SCAN+rVV10 of a compound with moments on an open d shell can be several times too narrow.", "The magnetic orders were compared without spin–orbit coupling, which is strong on Ru, and can change which is lowest.", "r²SCAN+rVV10 can choose the wrong magnetic order, or give one to a crystal that really has none."], "structure": {"cell": {"a": 6.794, "b": 7.039, "c": 7.55, "alpha": 63.88, "beta": 63.53, "gamma": 64.48}, "sites": [["K", "2i", 0.2664, 0.2269, 0.2732], ["Tl", "1a", 0, 0, 0], ["Ru", "1h", 0.5, 0.5, 0.5], ["Cl", "2i", 0.1774, 0.372, 0.6518], ["Cl", "2i", 0.2758, 0.7941, 0.6526], ["Cl", "2i", 0.3922, 0.7276, 0.1947]], "relaxed_in": "r²SCAN+rVV10", "starting_structure": "a calculated one from the Alexandria database"}, "values": {"sites": {"Ru": {"isomer_shift_mm_per_s": -0.67, "quadrupole_coupling_mm_per_s": -1.61, "Vzz_1e21_V_per_m2": -20.8, "asymmetry": 0.2, "Vzz_axis": "towards a neighbouring Cl", "contact_hyperfine_field_T": null}}}, "ground_state": {"method": "r²SCAN+rVV10", "program": "dft", "energy_above_hull_meV_per_atom": 47, "magnetic_order": "antiferromagnetic"}, "notes_on_the_results": {"notes": ["At Ru the calculation gives a contact hyperfine field of size 19.0 T.", "By Löwdin's projections, Ru's d orbitals hold 6.80 electrons, and dxy + dx²−y² − (dxz + dyz)/2 − dz² is −0.68, with z along the axis of Vzz. These counts move charge from anions to cations, so they compare only between sites with like neighbours, and to about 0.03 electron. A positive imbalance makes Vzz more positive, but uneven p orbitals, which aren't counted, often outweigh it.", "The remaining notes are on the crystal's structure and ground state.", "The crystal's relaxation began in space group R-3 with 10 atoms in the primitive cell, and didn't keep that symmetry."]}, "run_times": {"this_property": ["r²SCAN+rVV10 single point with electric field gradients (20 atoms, 108 k-points, spin-polarised): 72 s on 16 vCPUs (Intel Xeon).", "r²SCAN+rVV10 single point (20 atoms, 108 k-points, spin-polarised): 2.0 min on 16 vCPUs (Intel Xeon).", "Together these used 51 vCPU-minutes."]}}